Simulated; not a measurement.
{"formula": "Y3Mn2Sb3O14", "space_group": "R-3m", "property": "electronic permittivity and Born charges", "method": {"name": "HSE06 perturbation theory, with the ions held, on the structure from r²SCAN+U (U = 1.7 eV on Mn), in its magnetic order", "program": "dft", "known_error": "In our tests of HSE06 on 15 magnetic insulators, beside four in which it gave no value or didn't finish, the electronic permittivity was typically 6% from the measured one, and no crystal's mean error was much over 10%, except in two compounds of Eu, whose values were 20 and 51% too high."}, "notes": ["The indices and the reflectance, at normal incidence, hold well below the gap and above the vibrations, and the polarisability is by Clausius and Mossotti's relation. A single permittivity is a mean over directions, and the single index and the reflectance follow from the mean electronic permittivity. The principal indices are listed lowest first, and the birefringence is their spread.", "Tensors have x along a and y in the plane of a and b, and a Born tensor is that of the atom at its site's listed position, with a row for each direction of the field. An element's sites are numbered in the structure's order.", "The values leave out spin–orbit coupling.", "The remaining notes are on the crystal's structure and ground state.", "In our tests on oxides of divalent Mn or Ni, the gap in r²SCAN with a U was mostly too narrow, by up to 1.8 eV.", "r²SCAN+U can choose the wrong magnetic order, or give one to a crystal that really has none."], "caution": "Some of these results are doubtful; see the notes after them.", "structure": {"cell": {"a": 7.39, "c": 17.309}, "sites": [["Y", "9d", 0.5, 0, 0.5], ["Mn", "3a", 0, 0, 0], ["Mn", "3b", 0, 0, 0.5], ["Sb", "9e", 0.5, 0, 0], ["O", "6c", 0, 0, 0.1185], ["O", "18h", 0.1343, 0.8657, 0.6863], ["O", "18h", 0.1521, 0.8479, 0.4449]], "relaxed_in": "r²SCAN+U (U = 1.7 eV on Mn)", "starting_structure": "a calculated one from the Materials Project"}, "values": {"electronic_permittivity": 3.85, "refractive_index": 1.96, "principal_refractive_indices": [1.959, 1.963, 1.963], "birefringence": 0.004, "reflectance_below_the_gap": 0.105, "electronic_polarisability_Å3_per_formula_unit": 31.7, "electronic_permittivity_tensor": [[3.85, 0, 0], [0, 3.85, 0], [0, 0, 3.84]], "born_charges_e": [{"site": "Y", "mean": 3.85, "tensor": [[3.64, 0, 0], [0, 4.11, 0.11], [0, 0.26, 3.8]]}, {"site": "Mn1", "mean": 2.51, "tensor": [[2.44, 0, 0], [0, 2.44, 0], [0, 0, 2.65]]}, {"site": "Mn2", "mean": 2.47, "tensor": [[2.65, 0, 0], [0, 2.65, 0], [0, 0, 2.12]]}, {"site": "Sb", "mean": 4.86, "tensor": [[5.02, 0, 0], [0, 5.0, 0.67], [0, 0.2, 4.55]]}, {"site": "O1", "mean": -2.43, "tensor": [[-2.46, 0, 0], [0, -2.46, 0], [0, 0, -2.36]]}, {"site": "O2", "mean": -2.23, "tensor": [[-2.12, -0.58, -0.12], [-0.58, -2.79, 0.07], [-0.11, 0.06, -1.78]]}, {"site": "O3", "mean": -2.14, "tensor": [[-2.02, 0.01, -0.01], [0.01, -2.01, 0.01], [-0.03, 0.02, -2.4]]}]}, "ground_state": {"method": "r²SCAN+U", "program": "dft", "energy_above_hull_meV_per_atom": 0, "magnetic_order": "ferrimagnetic", "kind_of_order_is_decided_in_this_method": false}, "notes_on_the_results": {"notes": ["Those differ slightly, which adds to the error of any difference between the runs, and can by itself fail a check.", "The field's k-mesh was a little too coarse. So HSE06's response is corrected by half of the change that PBEsol+U shows from that mesh to a converged one, since HSE06's electronic permittivity changed by about that share in our tests. Uncorrected, the mean electronic permittivity is 3.82.", "The structure's stability wasn't tested in HSE06. In r²SCAN+U a vibration at Γ is imaginary, at 24i cm⁻¹.", "The remaining notes are on the crystal's structure and ground state.", "The magnetic order is undecided, since the lowest states are too close to rank with confidence."]}, "run_times": {"this_property": ["HSE06 single point (22 atoms, 16 k-points, spin-polarised): 26 s on 16 vCPUs (Intel Xeon).", "HSE06 DFPT permittivity and Born charges with their ground state (22 atoms, 16 k-points, spin-polarised): 12 min on 32 vCPUs (Intel Xeon).", "PBEsol+U single point, 2 runs (22 atoms, spin-polarised): 14 s (50 k-points) and 53 s (175 k-points) on 4 vCPUs.", "PBEsol+U single point with band energies, 2 runs (22 atoms, 175 k-points, spin-polarised): 10 s (bands at 4 k-points) and 20 s (bands at 33 k-points) on 16 vCPUs.", "PBEsol+U DFPT permittivity and Born charges with their ground state (22 atoms, 16 k-points, spin-polarised): 66 s on 16 vCPUs (Intel Xeon).", "PBEsol+U DFPT permittivity and Born charges with their ground state (22 atoms, 108 k-points, further k-points of its own for the field's response, spin-polarised): 48 s on 16 vCPUs (AMD EPYC).", "Together these used 7.1 vCPU-hours."]}}